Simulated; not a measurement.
{"material": "amorphous Si₀.₇Ta₀.₃O₁.₃₁N₀.₅₆ on GaN", "family": "amorphous insulators on GaN and silicon carbide", "design": {"channel": "GaN", "host": "Si", "guest": "Ta", "share": 0.3, "nitrogen": 0.3}, "what": "one cell of amorphous Si₀.₇Ta₀.₃O₁.₃₁N₀.₅₆", "formula": "Ta12N22O53Si28", "method": "Quenched from the melt with the learned potential PET-MAD, which also gave the vibrations, and relaxed with its cell in r²SCAN (our DFT code). The gap with vibrations is from one snapshot, so its difference from the gap at rest is noisy. A gap is at Γ. It passes over one filled level for every 20 anions, and up to as many empty ones that are spread over fewer than ten atoms. The optical permittivity is from r²SCAN in VASP.", "check_against_measurements": {"summary": "Barriers for holes were compared with 18 photoemission values from three groups, mostly of simple oxides on GaN. A change of insulator within one group's values was 0.63 eV off, against 1.03 eV for predicting no change, but among the metal oxides alone it was hardly better than predicting no change. Barriers for electrons failed the same check (1.6 eV off, no better than no change), and oxynitrides, the interface's own dipole and the other properties are unchecked.", "properties": {"barrier for holes": {"bar": "missed, with an error in a change of 0.63 eV, where 0.5 was allowed and predicting no change gives 1.03", "least_change_taken_as_resolved": "0.65 eV"}}, "failed": {"barrier for electrons": "an error in a change of 1.63 eV, against a bar of 0.50 and 1.60 for predicting no change"}}, "known_limit": "Against 12 measured cases on GaN and SiC, ten of this method's conduction edges were within about 0.8 eV, as often high as low. MgO's was about 3 eV too low, and that of an oxide of Al and Ti 1.5 eV too high. So a change in the barrier for electrons between insulators was no better than predicting none.", "caveats": ["By our own rule, a cell is partly crystallised if its cations' strongest Bragg peak is over half a perfect crystal's. Glassy ones have 0.15 to 0.4 of it, and some lie between.", "The hybrid's gaps of these glasses can miss those of real films by about 2 eV either way. Silica's is 9.9 eV against a measured 8.9 (Afanas'ev and Stesmans, 2000), and MgO's barriers on GaN are 2.3 eV for holes and 0.1 for electrons, against a measured 1.2 and 2.8 (Supardan and colleagues, 2019)."], "quench_ps": 13.8, "partly_crystallised": false, "density_g_cm3": 3.891, "optical_permittivity_zz": 3.199, "gap_ev": {"r2scan": 3.316, "hse06": 4.236, "dielectric_dependent_pbe0": 5.521, "dielectric_dependent_pbe0_with_vibrations": 5.386}, "cations": {"Si": {"anions_around": 3.964, "median_bond_angstrom": 1.64}, "Ta": {"anions_around": 5.167, "median_bond_angstrom": 1.941}}, "largest_force_left_ev_angstrom": 0.032, "structure_from_learned_potential": {"lattice_angstrom": [[12.09, 0.0, 0.0], [0.0, 12.09, 0.0], [0.0, 0.0, 12.09]], "sites_fractional": [["N", 0.885, 0.2151, 0.9112], ["Si", 0.2136, 0.9381, 0.6796], ["N", 0.5067, 0.8139, 0.8374], ["N", 0.5989, 0.4772, 0.0273], ["Si", 0.8935, 0.3045, 0.0207], ["O", 0.6276, 0.3632, 0.842], ["Ta", 0.962, 0.8966, 0.5485], ["O", 0.838, 0.8998, 0.6452], ["Si", 0.6454, 0.7818, 0.8724], ["O", 0.6236, 0.9626, 0.3318], ["O", 0.8433, 0.623, 0.1381], ["Si", 0.9631, 0.5478, 0.6903], ["O", 0.1749, 0.6738, 0.0928], ["Ta", 0.5438, 0.8516, 0.2348], ["O", 0.7974, 0.9877, 0.2074], ["O", 0.6181, 0.3102, 0.2576], ["Si", 0.3417, 0.7153, 0.6535], ["Si", 0.537, 0.1217, 0.8519], ["N", 0.7722, 0.1411, 0.363], ["Ta", 0.0057, 0.6193, 0.1469], ["N", 0.2065, 0.0134, 0.7928], ["N", 0.1949, 0.5323, 0.9102], ["O", 0.2268, 0.0066, 0.3181], ["O", 0.6611, 0.445, 0.4725], ["O", 0.6796, 0.7313, 0.9942], ["Ta", 0.1639, 0.5304, 0.5473], ["O", 0.0987, 0.6101, 0.4282], ["N", 0.0786, 0.2631, 0.7585], ["Ta", 0.3645, 0.5045, 0.3798], ["N", 0.9497, 0.7636, 0.4663], ["O", 0.8733, 0.2487, 0.1418], ["Ta", 0.794, 0.7494, 0.3921], ["N", 0.645, 0.525, 0.248], ["O", 0.4816, 0.8148, 0.3784], ["O", 0.82, 0.9188, 0.4148], ["O", 0.5155, 0.3716, 0.6496], ["O", 0.128, 0.7544, 0.874], ["Si", 0.7114, 0.0174, 0.1105], ["Ta", 0.3088, 0.991, 0.177], ["N", 0.33, 0.852, 0.6976], ["O", 0.4162, 0.4021, 0.2832], ["Si", 0.7272, 0.4858, 0.3602], ["Si", 0.194, 0.6697, 0.957], ["N", 0.4124, 0.4381, 0.8577], ["Si", 0.6943, 0.4365, 0.9326], ["Si", 0.1864, 0.0448, 0.9197], ["Ta", 0.5368, 0.4189, 0.1752], ["O", 0.6094, 0.9305, 0.1099], ["O", 0.1605, 0.8234, 0.4096], ["O", 0.2354, 0.9834, 0.549], ["N", 0.0244, 0.3507, 0.9789], ["Si", 0.471, 0.5095, 0.9714], ["O", 0.3233, 0.7236, 0.9687], ["O", 0.7924, 0.3919, 0.0094], ["Si", 0.459, 0.9058, 0.738], ["Si", 0.0268, 0.2353, 0.8814], ["O", 0.7171, 0.893, 0.8445], ["O", 0.2416, 0.4377, 0.4498], ["O", 0.0448, 0.997, 0.4606], ["O", 0.8359, 0.5707, 0.6683], ["Si", 0.4174, 0.71, 0.868], ["Si", 0.0957, 0.3847, 0.7088], ["O", 0.5077, 0.6262, 0.9166], ["Si", 0.2933, 0.5068, 0.8049], ["Si", 0.5177, 0.1577, 0.1026], ["N", 0.4028, 0.5287, 0.0934], ["N", 0.3418, 0.6387, 0.7721], ["N", 0.3286, 0.6304, 0.297], ["O", 0.0062, 0.4749, 0.8002], ["O", 0.5366, 0.9225, 0.6265], ["O", 0.0286, 0.6631, 0.7016], ["O", 0.005, 0.5832, 0.9888], ["O", 0.4666, 0.5128, 0.4955], ["Si", 0.505, 0.3541, 0.7845], ["Si", 0.8342, 0.9066, 0.7806], ["N", 0.0814, 0.8688, 0.6639], ["O", 0.6919, 0.7474, 0.5053], ["O", 0.4902, 0.2865, 0.0933], ["O", 0.7785, 0.0386, 0.0001], ["O", 0.5117, 0.1039, 0.9817], ["Si", 0.7525, 0.0076, 0.3357], ["N", 0.0266, 0.4585, 0.6009], ["Si", 0.7963, 0.1095, 0.8873], ["Si", 0.0646, 0.7319, 0.388], ["O", 0.6932, 0.7115, 0.7675], ["Si", 0.7227, 0.5871, 0.7378], ["N", 0.4627, 0.7089, 0.5868], ["Si", 0.1737, 0.9575, 0.4314], ["O", 0.0935, 0.1365, 0.9454], ["O", 0.0365, 0.496, 0.2098], ["N", 0.239, 0.0038, 0.0408], ["O", 0.2437, 0.6619, 0.5787], ["Si", 0.0442, 0.7789, 0.7705], ["O", 0.6243, 0.5446, 0.6611], ["O", 0.4727, 0.2274, 0.8026], ["Ta", 0.5462, 0.8092, 0.5191], ["O", 0.927, 0.8184, 0.8239], ["O", 0.4692, 0.0254, 0.7916], ["O", 0.5242, 0.7043, 0.1577], ["N", 0.3821, 0.8523, 0.1808], ["Ta", 0.7643, 0.2521, 0.2607], ["O", 0.6496, 0.1379, 0.1428], ["N", 0.2208, 0.4539, 0.6951], ["Si", 0.5698, 0.4656, 0.569], ["O", 0.8107, 0.3846, 0.3311], ["O", 0.6715, 0.1321, 0.8373], ["Si", 0.0613, 0.4773, 0.9305], ["O", 0.7487, 0.5306, 0.8556], ["O", 0.0188, 0.732, 0.262], ["N", 0.7045, 0.7627, 0.2563], ["Ta", 0.3576, 0.6733, 0.1522], ["O", 0.8052, 0.5931, 0.3891], ["O", 0.8679, 0.033, 0.8038], ["Ta", 0.6894, 0.653, 0.1402], ["O", 0.4302, 0.092, 0.1815]]}, "structure_after_r2scan": {"lattice_angstrom": [[11.8, -0.317, -0.263], [-0.317, 12.556, 0.258], [-0.263, 0.258, 11.868]], "sites_fractional": [["N", 0.8857, 0.2151, 0.9198], ["Si", 0.2198, 0.9402, 0.6743], ["N", 0.517, 0.8126, 0.8366], ["N", 0.6008, 0.478, 0.0374], ["Si", 0.8973, 0.3015, 0.0276], ["O", 0.6188, 0.3605, 0.857], ["Ta", 0.9622, 0.8974, 0.5354], ["O", 0.849, 0.9048, 0.6452], ["Si", 0.6578, 0.7817, 0.8727], ["O", 0.6231, 0.9518, 0.3326], ["O", 0.8419, 0.6138, 0.1415], ["Si", 0.9517, 0.561, 0.6894], ["O", 0.1804, 0.6666, 0.0894], ["Ta", 0.5413, 0.8442, 0.2278], ["O", 0.8034, 0.9931, 0.2141], ["O", 0.6194, 0.2977, 0.2641], ["Si", 0.3327, 0.7224, 0.6535], ["Si", 0.5329, 0.1229, 0.845], ["N", 0.7742, 0.1321, 0.3712], ["Ta", 0.009, 0.6168, 0.1458], ["N", 0.2085, 0.0194, 0.7804], ["N", 0.1951, 0.5364, 0.9097], ["O", 0.2338, 0.0082, 0.3073], ["O", 0.6588, 0.4422, 0.491], ["O", 0.6876, 0.7307, 0.999], ["Ta", 0.157, 0.541, 0.5379], ["O", 0.1015, 0.6206, 0.4109], ["N", 0.0539, 0.2809, 0.7479], ["Ta", 0.358, 0.4847, 0.3758], ["N", 0.9553, 0.7647, 0.4574], ["O", 0.8806, 0.2518, 0.1559], ["Ta", 0.7924, 0.7358, 0.3997], ["N", 0.6435, 0.5125, 0.2575], ["O", 0.4829, 0.801, 0.3725], ["O", 0.819, 0.9115, 0.4222], ["O", 0.506, 0.3697, 0.6562], ["O", 0.1352, 0.7544, 0.8715], ["Si", 0.7142, 0.0211, 0.1122], ["Ta", 0.3125, 0.9872, 0.1683], ["N", 0.3309, 0.8527, 0.6996], ["O", 0.4097, 0.385, 0.2824], ["Si", 0.7284, 0.477, 0.3761], ["Si", 0.1996, 0.6677, 0.9515], ["N", 0.4075, 0.4383, 0.8587], ["Si", 0.6923, 0.435, 0.944], ["Si", 0.1867, 0.0536, 0.9057], ["Ta", 0.5367, 0.4036, 0.1838], ["O", 0.6116, 0.931, 0.1085], ["O", 0.1685, 0.8296, 0.4029], ["O", 0.2477, 0.9856, 0.5421], ["N", 0.0288, 0.3523, 0.9798], ["Si", 0.4711, 0.5084, 0.9738], ["O", 0.3335, 0.72, 0.9689], ["O", 0.7947, 0.3835, 0.0156], ["Si", 0.4678, 0.905, 0.7344], ["Si", 0.0253, 0.245, 0.8787], ["O", 0.73, 0.8916, 0.8421], ["O", 0.2252, 0.4409, 0.4493], ["O", 0.0514, 0.9935, 0.4466], ["O", 0.8186, 0.5648, 0.6676], ["Si", 0.4254, 0.7087, 0.868], ["Si", 0.0797, 0.4018, 0.7055], ["O", 0.5123, 0.623, 0.9173], ["Si", 0.2905, 0.5117, 0.8032], ["Si", 0.5236, 0.1575, 0.0968], ["N", 0.3983, 0.5229, 0.0925], ["N", 0.3414, 0.6416, 0.7724], ["N", 0.3307, 0.6123, 0.2974], ["O", 0.0006, 0.4825, 0.7982], ["O", 0.544, 0.9168, 0.6211], ["O", 0.9977, 0.6794, 0.7143], ["O", 0.9998, 0.575, 0.9887], ["O", 0.4608, 0.5116, 0.4958], ["Si", 0.4932, 0.3508, 0.793], ["Si", 0.8472, 0.921, 0.7805], ["N", 0.0861, 0.8689, 0.6564], ["O", 0.6908, 0.735, 0.5138], ["O", 0.4989, 0.2818, 0.0838], ["O", 0.7761, 0.0383, 0.9971], ["O", 0.5135, 0.1011, 0.9778], ["Si", 0.7541, 0.0022, 0.3417], ["N", 0.0132, 0.4843, 0.5958], ["Si", 0.7954, 0.1128, 0.8841], ["Si", 0.0679, 0.7403, 0.3764], ["O", 0.702, 0.7113, 0.7718], ["Si", 0.7148, 0.5896, 0.7453], ["N", 0.4505, 0.7126, 0.5829], ["Si", 0.1821, 0.9585, 0.4227], ["O", 0.1058, 0.1494, 0.9277], ["O", 0.0399, 0.5008, 0.2193], ["N", 0.2362, 0.0055, 0.0306], ["O", 0.2199, 0.6742, 0.5865], ["Si", 0.0444, 0.7895, 0.7714], ["O", 0.6048, 0.549, 0.6728], ["O", 0.4598, 0.2247, 0.8054], ["Ta", 0.5489, 0.8051, 0.518], ["O", 0.9462, 0.8464, 0.8356], ["O", 0.4753, 0.0232, 0.7805], ["O", 0.5228, 0.7011, 0.1563], ["N", 0.3825, 0.852, 0.1735], ["Ta", 0.7708, 0.2489, 0.2745], ["O", 0.6583, 0.1377, 0.1425], ["N", 0.2127, 0.4633, 0.6918], ["Si", 0.5625, 0.4658, 0.5783], ["O", 0.8081, 0.3779, 0.354], ["O", 0.6697, 0.1392, 0.8287], ["Si", 0.06, 0.4792, 0.9328], ["O", 0.7447, 0.5313, 0.8656], ["O", 0.0257, 0.7382, 0.2447], ["N", 0.7108, 0.7525, 0.2561], ["Ta", 0.3588, 0.6571, 0.149], ["O", 0.8066, 0.5863, 0.4023], ["O", 0.8674, 0.0468, 0.7991], ["Ta", 0.6893, 0.6447, 0.1441], ["O", 0.4357, 0.0902, 0.1777]]}, "run_times": ["r²SCAN and HSE06 on the channel's crystal in our DFT code (4 atoms): 11 s on 16 vCPUs (Intel Xeon).", "melt, quench and vibrations of the glass with PET-MAD, 6 runs (115 atoms): 1,551 to 2,114 s each on 4 vCPUs (AMD EPYC).", "r²SCAN relaxation of the glass in our DFT code, 6 runs (115 atoms): 243 to 648 s each on 16 vCPUs (AMD EPYC, Intel Xeon).", "levels of the glass in our DFT code, once with HSE06 and twice with dielectric-dependent PBE0, 6 runs (115 atoms): 191 to 747 s each on 16 vCPUs (AMD EPYC, Intel Xeon).", "melt and quench of the insulator on the channel with PET-MAD, 10 runs (299 atoms): 1,146 to 1,755 s each on 16 vCPUs (AMD EPYC, Intel Xeon).", "r²SCAN relaxation of the stack in our DFT code, 10 runs (389 atoms): 468 to 1,079 s each on 16 vCPUs (AMD EPYC, Intel Xeon)."]}